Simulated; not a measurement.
{"formula": "C12H6N4O2Zn", "space_group": "Pc", "property": "piezoelectric response", "method": {"name": "r²SCAN+rVV10, from the Berry phases and stresses of strained cells, the Born charges and the vibrations at Γ, at 0 K, with the response to a field in r²SCAN", "program": "dft", "known_error": "In our tests of r²SCAN on three crystals like wurtzite, d₃₃ was 2 to 20% from the measured one, and a soft crystal's coefficients, or those whose electrons' and atoms' parts largely cancel, can be much further off."}, "notes": ["The H nuclei's zero-point motion is left out, and can change the response greatly where a hydrogen bond is short or a group of atoms turns easily.", "The coefficients are the independent ones of one domain, in Voigt's notation, with x along a and y in the plane of a and b. e is for a held strain, and d for a free crystal. Both change sign in the inverted crystal.", "The remaining notes are on the crystal's structure and ground state.", "The gap in r²SCAN+rVV10 is typically 20 to 30% too narrow, by our tests."], "values": {"largest_longitudinal_e_C_per_m2": 0.12, "largest_longitudinal_d_pC_per_N": 8.6, "largest_shear_d_pC_per_N": 14.2, "size_of_hydrostatic_d_pC_per_N": 2.1, "largest_longitudinal_g_mV_m_per_N": 256, "largest_thickness_coupling_k2_percent": 1.4, "largest_shear_thickness_coupling_k2_percent": 3.2, "largest_clamped_film_e31f_C_per_m2": 0.26, "largest_harvesting_figure_GPa": 2.3, "e_C_per_m2": {"e11": 0.1, "e12": -0.15, "e13": -0.04, "e15": 0.04, "e24": 0.01, "e26": -0.09, "e31": 0.01, "e32": -0.1, "e33": 0.06, "e35": -0.05}, "d_pC_per_N": null, "elastic_constants_GPa": {"C11": 29.4, "C12": 24.8, "C13": 17.5, "C22": 68.7, "C23": 26.8, "C33": 32.5, "C44": 12.3, "C55": 9.2, "C66": 18.3, "C15": -4.8, "C25": -12.5, "C35": -8.3, "C46": -11.3}}, "structure": {"cell": {"a": 4.766, "b": 10.628, "c": 10.413, "beta": 100.11}, "sites": [["Zn", "2a", -0.0048, 0.1453, -0.0009], ["C", "2a", 0.0223, 0.041, 0.7297], ["C", "2a", 0.0879, 0.7317, 0.2223], ["C", "2a", 0.1439, 0.5015, 0.2208], ["C", "2a", 0.1538, 0.1503, 0.6805], ["C", "2a", 0.2046, 0.3774, 0.6764], ["C", "2a", 0.2509, 0.3965, 0.1707], ["C", "2a", 0.3404, 0.1382, 0.5892], ["C", "2a", 0.3864, 0.6348, 0.0817], ["C", "2a", 0.4247, 0.4079, 0.0743], ["C", "2a", 0.4509, 0.2434, 0.5403], ["C", "2a", 0.4966, 0.475, 0.5332], ["C", "2a", 0.5352, 0.2932, 0.0195], ["O", "2a", 0.398, 0.1908, 0.0115], ["O", "2a", 0.7757, 0.301, 0.9837], ["N", "2a", 0.8126, 0.0776, 0.3524], ["N", "2a", 0.83, 0.1407, 0.2488], ["N", "2a", 0.9311, 0.0364, 0.8442], ["N", "2a", 0.9605, 0.0691, 0.1692], ["H", "2a", 0.0107, 0.4934, 0.2949], ["H", "2a", 0.2059, 0.3041, 0.2061], ["H", "2a", 0.3986, 0.0457, 0.5583], ["H", "2a", 0.5924, 0.233, 0.4701], ["H", "2a", 0.6355, 0.4672, 0.4616], ["H", "2a", 0.9368, 0.2796, 0.788]], "relaxed_in": "r²SCAN+rVV10", "starting_structure": "a measured one from the Crystallography Open Database"}, "ground_state": {"method": "r²SCAN+rVV10", "program": "dft", "energy_above_hull_meV_per_atom": 232, "magnetic_order": "none"}, "notes_on_the_results": {"notes": ["The longitudinal e is largest in size along (x, y, z) = (0.48, 0.86, 0.17), at −0.12 C/m². Of that, +0.07 comes from the electrons with the atoms held, and −0.19 from the atoms' shifts.", "A plate's most nearly longitudinal thickness vibration has a coupling k² of up to 1.4%, with the plate's normal along (x, y, z) = (0.96, 0.00, 0.28). Along it, the static permittivity with the cell held is 3.4, and the stiffness against stretching is 25 GPa. A shear thickness vibration's k² is up to 3.2%, with the normal along (x, y, z) = (0.92, 0.39, 0.06). Its motion is along (x, y, z) = (0.70, −0.59, 0.40), with an e of 0.12 C/m² in size and a stiffness at zero field of 12.2 GPa. The static permittivity along that normal is 3.9.", "In a film that its substrate holds in the plane, the transverse coefficient e₃₁,f, which is the charge on its faces for a stretch in the plane, is up to 0.26 C/m² in size, with the film's normal along (x, y, z) = (0.92, 0.00, 0.40). With that normal, e₃₁,f is −0.26 C/m² for a stretch along (x, y, z) = (0.00, 1.00, 0.00), against −0.08 for one across that. Of the −0.26, +0.16 comes from the electrons with the atoms held, and −0.42 from the atoms' shifts. The harvesting figure e₃₁,f²/ε is up to 2.3 GPa, with the normal along (x, y, z) = (0.91, 0.00, 0.41), where the film's relative permittivity is 3.3.", "The strain coefficients d are too unsure to count one by one, since together they would change by more than a quarter with C₁₁, C₂₂, … C₆₆ each 1 GPa stiffer and the vibrations stiffer by their likely error. Most of that change comes from the elastic constants. The largest longitudinal d is less sensitive, and is 8.6 pC/N in size, with the field along (x, y, z) = (1.00, 0.00, 0.03). A plate's largest voltage coefficient g is less sensitive, and is 256 mV m/N in size, with the field along (x, y, z) = (1.00, 0.00, 0.08). The largest shear coefficient is less sensitive, and is 14.2 pC/N in size, with the field along (x, y, z) = (0.83, 0.49, 0.28). The hydrostatic coefficient, which is the polarisation that an equal pressure on all sides gives, is less sensitive, and is 2.1 pC/N in size."]}, "run_times": {"this_property": ["r²SCAN+rVV10 finite-difference Γ-point phonons with their ground state (50 atoms, 45 k-points): 38 min on 16 vCPUs (Intel Xeon).", "r²SCAN DFPT permittivity and Born charges with their ground state (50 atoms, 45 k-points, further k-points of its own for the field's response): 61 s on 16 vCPUs (Intel Xeon).", "r²SCAN+rVV10 single point with Berry-phase polarisation, 9 runs (50 atoms, 54 k-points): 18 to 42 s each on 16 vCPUs (Intel Xeon), summing to 4.6 min.", "Together these used 12 vCPU-hours."]}}